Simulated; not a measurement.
{"formula": "AgBiCr2O8", "space_group": "I-4", "property": "point defect", "of": {"defect": "Gd on Bi's site"}, "method": {"name": "DD-RSH-CAM supercell at one k-point, with the atoms held where r²SCAN left them after a search in PBEsol, and corrected for its size, with the 4f electrons of Gd held in the core, as many as Gd³⁺ has", "program": "VASP 6.6.1, with our DFT code for the band gap and the permittivities, and pydefect 0.10.1 for the correction", "known_error": "This sort of defect wasn't checked systematically, but donors' levels deeper than 0.1 eV were 0.4 eV from measured ones on average, and anion vacancies' 0.2 eV; any level at which the 4f shell of Gd gains or loses an electron is missing, and so is any charge that needs one."}, "notes": ["Charges from +2 to −2 were calculated, in a supercell of 60 atoms whose images lie 9.9 Å apart. There, at one mean-value k-point, away from Γ, VASP relaxed 17 defect structures with PBEsol, and then, with r²SCAN, the best at each charge that the defect held. A relaxation stops, often at its first step in the second functional, once it is predicted to gain under 4 meV more in the first or 8 meV in the second, and that gain is counted. One that runs out of steps may have up to 50 meV left. The size correction (after Kumagai and Oba) uses a static permittivity taken as 139 to over 200 by axis. In our DFT code's perturbation theory with r²SCAN a polar vibration is imaginary, at 24i cm⁻¹, so the crystal has no static permittivity of its own, and that vibration is taken as real and very soft.", "The 4f electrons of Gd are held in the core, so any band edge, level or trapping that they would bring is left out.", "An electron that might trap itself beside it wasn't sought. This Gd has no valence electron left to give once the defect's charge is 0, so at +2 the further holes are on the host's atoms. Only the nearest neighbours are listed, so longer bonds may be left out.", "The remaining notes are on the crystal's structure and ground state.", "The gap in r²SCAN is typically 20 to 30% too narrow, by our tests.", "With spin–orbit coupling a gap in r²SCAN is usually too narrow, so it needn't be nearer the real one than the gap without."], "caution": "Some of these results are doubtful; see the notes after them.", "values": {"host_band_gap_eV": 3.3, "stable_charges": null, "transition_levels": [{"charges": "+2/0", "above_valence_band_eV": null, "below_conduction_band_eV": null}]}, "structure": {"cell": {"a": 5.069, "c": 11.626}, "sites": [["Ag", "2a", 0, 0, 0], ["Bi", "2c", 0, 0.5, 0.25], ["Cr", "2b", 0, 0, 0.5], ["Cr", "2d", 0, 0.5, 0.75], ["O", "8g", 0.1232, 0.2398, 0.4201], ["O", "8g", 0.1295, 0.7435, 0.8259]], "relaxed_in": "r²SCAN", "starting_structure": "a measured one from the Crystallography Open Database"}, "ground_state": {"method": "r²SCAN", "program": "our DFT code", "energy_above_hull_meV_per_atom": 0, "magnetic_order": "none"}, "notes_on_the_results": {"notes": ["By its imaginary polar vibration the perfect crystal would distort at 0 K, and these numbers are for the undistorted form.", "VASP then ran DD-RSH-CAM on three of the defect's structures and on the perfect cell, with the atoms held. Those are the states that were stable in r²SCAN or might become so, and the hybrid hasn't tested any other charge. The valence-band top is the perfect cell's highest level, moved by r²SCAN's step from its k-point to the true top, and the gap of 3.3 eV is DD-RSH-CAM's by our DFT code. These values leave out spin–orbit coupling, which narrows the ground state's gap by 0.21 eV. DD-RSH-CAM's share of exact exchange falls from 100% at short range to 15% at long range, which is the inverse of the crystal's electronic permittivity, and is half way between at 0.3 Å. Where a band edge is made of d levels whose shell isn't full, DD-RSH-CAM's gap can be far too wide: by 1 to 3 eV in the monoxides from MnO to NiO (Liu et al., 2020, J. Phys.: Condens. Matter 32, 015502). In our tests it is 0.7 eV too wide in TiO₂, whose shell is empty, and in LiCoO₂, whose cobalt has no moment, it is 6.5 eV where HSE06 gives 4.2.", "The study in r²SCAN has these doubts. A hole traps itself beside it by 0.46 eV, and in the perfect crystal by 0.42 eV, so the defect hardly binds it, and the energy and levels at a charge of +1 aren't counted. Whether a charge more positive than 0 is stable isn't known, since that turns on an energy that this method can't give. The hybrid ran only on its structures, so a level beside a charge of +1 isn't settled here either.", "As the Fermi level rises through the gap, the defect's charge seems to go from +2 to 0. (+2/0) isn't settled, and came out 1.03 eV above the valence-band top and 2.27 eV below the conduction-band bottom. It takes more than one electron at once, but there the charge +1 lies 0.08 eV higher, so near that a negative U isn't shown. No negative state was found to be stable in the gap.", "Counting from the valence-band top, the study from r²SCAN's energies, in HSE06's gap of 2.5 eV, has (+2/+1) unsettled at 0.21 eV; (+1/0) at 0.46 eV. That puts (+1/0) 2.08 eV below HSE06's conduction-band bottom. That study's energy at a charge of +1 isn't plain r²SCAN's, whose self-interaction tends to spread a carrier. The trapped hole's energy is taken from its orbital, as calculated in the same structure without that carrier. Not all of that study's levels are settled.", "At a charge of 0, it has 8 O at 2.41 Å, where Bi had 8 O at 2.45 Å. At a charge of +2, it has 8 O at 2.32 to 2.61 Å, where Bi had 8 O at 2.45 Å, and lies 0.3 Å off the site, and one O atom has moved 1.0 Å off its site, and two O have formed a bond of 1.47 Å.", "At a charge of +2, DD-RSH-CAM leaves a force of 2.0 eV/Å, net of any in the perfect cell, on an atom, so that state might gain up to some tenths of an eV by relaxing. With self-interaction taken out, the study in r²SCAN traps a hole 0.46 eV from the valence-band top, at a charge of +1. Methods can differ by half an eV or more on such a carrier, even on one structure."]}, "run_times": {"this_property": ["Our DFT code, r²SCAN DFPT permittivity and Born charges with their ground state (12 atoms, 128 k-points, further k-points of its own for the field's response): 10 s on 16 vCPUs (Intel Xeon).", "Our DFT code, RPA@r²SCAN dielectric matrix at one q-point with its ground state (12 atoms, 9 k-points, 1,341 empty bands, 150 eV screening cutoff): 63 s on 16 vCPUs (Intel Xeon).", "Our DFT code, DD-RSH-CAM single point (12 atoms, 75 k-points): 41 s on 16 vCPUs (Intel Xeon).", "Our DFT code, DD-RSH-CAM's screened stand-in single point with band energies (12 atoms, 75 k-points, bands at 5 k-points): 73 s on 16 vCPUs (Intel Xeon).", "Our DFT code, r²SCAN single point (12 atoms, 75 k-points): 8 s on 4 vCPUs (Intel Xeon).", "Our DFT code, HSE06 single point with band energies (12 atoms, 75 k-points, bands at 5 k-points): 2.1 min on 16 vCPUs (Intel Xeon).", "Our DFT code, r²SCAN single point with band energies (12 atoms, 128 k-points, bands at 4 k-points): 11 s on 4 vCPUs (Intel Xeon).", "Our DFT code, r²SCAN DFPT Γ-point phonons, permittivity and Born charges with their ground state (12 atoms, 128 k-points, further k-points of its own for the field's response): 30 s on 16 vCPUs (AMD EPYC).", "Our DFT code, r²SCAN DFPT Γ-point phonons with their ground state (12 atoms, 432 k-points): 62 s on 16 vCPUs (AMD EPYC).", "pydefect, finite-size charge corrections, 19 runs: 2 to 4 s each on 4 vCPUs, summing to 49 s.", "Its runs, timed or not, include those on the perfect crystal, and the semilocal search for the defect's structures."]}}